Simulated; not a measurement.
{"film": "amorphous InGaZnO₄ of low density (4.75 g/cm³)", "defect": "an oxygen vacancy", "method": "Plane-wave PAW DFT in VASP 6.6.1, with the potentials In_d, Ga_d_GW, Zn, O and H, at 450 eV, in a periodic amorphous cell of about 72 metal atoms, made self-consistent at the one k-point (¼, ¼, ¼). Each run begins with a rough one in PBEsol, which in a charged cell gives a BRMIX warning, as it starts from neutral atoms. Every run is a single point at a structure that r²SCAN relaxed in our DFT code, in a cell that a learned potential had quenched. A defect's structure is a minimum from a search about one site. It needn't be the lowest there, nor its charge the stable one. The cell has one defect for about 100 O, and a uniform background cancels any charge. Its O are matched to the perfect film's by the least movement, which also names any vacant site, and a distance from the defect is from the nearest of that site and its H. r²SCAN and LAK are meta-GGAs, and HSE06 is a screened hybrid. A shift is a core electron's binding energy, as XPS sees it, less its element's mean in the perfect cell. An initial-state shift has no hole, and is that of the depth of r²SCAN's 1s level, for the metals too. A shift with the hole comes from the cost in total energy of taking an electron from one atom's O 1s, In 3d, Ga 2p or Zn 2p shell and out of the cell, while the valence electrons relax, without spin, and the atoms and the other core electrons are held. That cost less the 1s level's depth is set against its mean over eight O, or two atoms of that metal, drawn at random from the perfect cell, and the difference is added to the initial-state shift. A defect's cell is aligned with the perfect one on the levels of the half of the atoms that lie furthest from the defect. The atoms described are any hydroxyl's O, the nearest metal to any H on metal and, where electrons are trapped, the nearby metal or pair of metals whose spheres gain most s electrons in r²SCAN. Beside an H, those must also match the metals that hold the electrons in our DFT code. If that leaves no O or no metal, the most changed one is added, which is that within 4 Å whose 1s level the defect moves most, up or down. In, Ga and Zn count as bonded to O within 2.65, 2.35 and 2.5 Å, and to H within 2.45, 2.2 and 2.25, and H to O within 1.3.", "film's_making": "The film is modelled by 8 cubic, periodic and stoichiometric cells of 168 atoms, with no surface and no hydrogen of their own. A learned potential cooled each from a melt, at 10 K/ps from 1,900 to 700 K, in a swollen box that it then released, which left it less dense, with wider voids. r²SCAN relaxed the cells to zero pressure, though a cube keeps a shear stress of about 1 GPa, and aged them: it put a vacancy (neutral, and +2) or a proton at each O, or a hydride beside each metal atom, relaxed, undid that and relaxed again, and kept any form that was over 0.04 eV lower with no O–O or metal–metal bond. A wider search can still find lower ones. A sputtered or ALD film isn't made so, and its structure may differ.", "known_errors": "An initial-state shift can have the wrong sign beside a defect: in our first 450 or so defects, r²SCAN's hole added 0.4 to 1.0 eV at a hydroxyl, and took 0.3 to 1.0 eV from a metal with trapped electrons, 0.2 ± 0.1 from a hydride's metal and 0.1 ± 0.2 from an O beside a vacancy. Beside a charged defect that was alone, with no free carriers, the shifts would be roughly 0.2 eV higher for each positive charge and lower for each negative one, which can be 100% of them, and that isn't added. The few drawn atoms leave the zero of the shifts with a hole unsure by about 0.04 eV, or 8% of a shift of 0.5 eV. In five defects' cells, a cutoff of 600 eV or four k-points moved r²SCAN's shifts by at most 0.01 eV, or 2% of their mean size. Between gases, such shifts were within about 5% of those of PySCF with all electrons, though each metal had only two or three gases. No larger cell was tried, and no second code has repeated a film.", "lab_check": "Against hydroxyls' measured O 1s shifts in eight crystalline hydroxides and oxyhydroxides, r²SCAN's were 14% (0.16 eV) off on average, mostly too small, which passes our bar of 25%. LAK's and HSE06's were 12% off. In amorphous InGaZnO₄, ZnGa₂O₄ and ZnAl₂O₄, seven separations of O 1s from a metal's line, less the same in that metal's own oxide, were 92% (0.23 eV) off in r²SCAN, which misses that bar, though the sources themselves scatter by 0.1 to 0.3 eV. The shifts of metal–metal bonds in GaSe and InSe had the right sign and were 33% too small, but are too few for a test. No shift at a vacancy or a hydride was checked.", "series": "XPS shifts: oxygen vacancies in amorphous InGaZnO₄ of low density (4.75 g/cm³)", "cell": {"name": "cell 8, site 152", "atoms_with_no_defect": "In24 Ga24 Zn24 O96", "side_Å": 13.98, "film's_density_g/cm³": 4.75}, "charge": "+2", "metals_about_the_vacant_site_in_the_perfect_film": "In2Zn", "atoms_within_4_Å_of_the_defect_or_described_below,_by_their_numbers_in_this_cell,_xyz_in_Å": "the vacant site: 0.00 0.00 0.00; O 86: -2.00 0.56 1.17; In 21: -1.69 1.81 -0.49; Zn 52: -0.91 -0.16 2.39; In 11: 2.53 0.20 -0.85; O 123: 1.43 0.07 -2.52; O 101: 2.42 1.55 0.71; O 73: -1.17 1.33 -2.46; O 76: -0.23 3.14 0.32; Ga 37: -0.42 -0.35 -3.21; Ga 26: -3.49 -0.44 0.65; O 82: 0.44 -0.06 3.60; O 117: -3.49 0.46 -0.90; O 136: -0.52 -2.30 -2.89; O 155: -3.00 -2.18 1.03; In 12: 1.45 3.28 1.55", "about_this_form": ["This form is a minimum in r²SCAN, but not in HSE06. Relaxing it in HSE06 in our DFT code led to another structure, with a move of 0.6 Å and a formation energy about 0.1 eV lower. All values here, HSE06's included, are at r²SCAN's structure.", "The film doesn't go back once this defect is undone, so its changes include a lasting rearrangement."], "atoms": [{"line": "O 1s of atom 136", "is": "the most changed O within 4 Å", "neighbours_(and_how_many_O_each_metal_has)": "Zn at 1.86 Å (3 O), Ga at 1.93 Å (4 O), Ga at 1.98 Å (5 O)", "from_the_defect_Å": 3.73, "in_the_perfect_film": "Zn at 1.83 Å (3 O), Ga at 1.85 Å (4 O), Ga at 2.15 Å (5 O)", "moved_from_there_Å": 1.71, "initial-state_shift_in_r²SCAN_eV": 0.57, "of_which_the_change_from_the_perfect_film_eV": 0.5, "shift_with_the_hole_eV": {"r²SCAN": 0.7, "LAK": 0.7, "HSE06": 0.74}}, {"line": "In 3d of atom 11", "is": "the most changed metal within 4 Å", "neighbours": "O at 2.00, 2.04, 2.06 and 2.32 Å; nearest metal Zn at 2.96 Å", "from_the_defect_Å": 2.68, "in_the_perfect_film": "O at 2.06, 2.08, 2.08 and 2.09 Å; nearest metal Ga at 3.28 Å", "moved_from_there_Å": 0.65, "initial-state_shift_in_r²SCAN_eV": 0.91, "of_which_the_change_from_the_perfect_film_eV": 0.55, "shift_with_the_hole_eV": {"r²SCAN": 0.81, "LAK": 0.8, "HSE06": 0.91}}], "other_atoms_within_4_Å": {"columns": "the atom (and its neighbours), its distance from the defect in Å, its initial-state shift in r²SCAN, and the change in that from the perfect film, in eV", "rows": ["O 86 (InGaZn, was InGaZn2) 2.38 0.30 0.43", "In 21 (5 O, was 6 O) 2.52 -0.13 0.14", "Zn 52 (3 O) 2.56 0.91 0.38", "O 123 (In2Ga) 2.89 0.51 -0.10", "O 101 (In2Ga) 2.96 0.28 0.34", "O 73 (In2GaZn) 3.03 0.32 0.04", "O 76 (In2Ga) 3.16 0.01 0.19", "Ga 37 (5 O, was 4 O) 3.26 0.20 -0.14", "Ga 26 (4 O) 3.58 0.25 0.22", "O 82 (GaZn2) 3.63 0.04 0.16", "O 117 (In2Ga) 3.63 -0.33 0.01", "O 155 (In2Ga) 3.85 0.18 0.16", "In 12 (5 O) 3.90 0.13 0.16"]}, "initial-state_shifts_in_r²SCAN_of_the_cell's_95_O": {"mean_change_from_the_perfect_film_of_the_9_within_4_Å_eV": 0.19, "greatest_eV": {"here": 1.05, "at_the_same_sites_in_the_perfect_film": 0.72}, "number_over_+0.8_eV": {"here": 1, "at_the_same_sites_in_the_perfect_film": 0}}, "rough_addition_to_the_shifts_beside_the_defect_if_it_were_alone,_with_no_background_or_free_carriers,_as_a_point_charge_in_the_film's_calculated_static_permittivity_eV": 0.59, "mean_seconds_for_one_hole_on_16_vCPUs,_with_the_last_two_starting_from_r²SCAN's_orbitals": {"the start in PBEsol": 374, "r²SCAN": 502, "LAK": 773, "HSE06": 2726}, "run_times": ["r²SCAN ground state, with core levels and field gradients, in VASP, 2 runs (167 to 168 atoms): 868 to 1,202 s each on 16 vCPUs (AMD EPYC).", "single points with a core hole in r²SCAN, then LAK, then HSE06, in VASP, 2 runs (167 atoms): 3,898 to 4,852 s each on 16 vCPUs (Intel Xeon).", "LAK ground state, with core levels and field gradients, in VASP (167 atoms): 746 s on 16 vCPUs (AMD EPYC).", "HSE06 ground state, with core levels and field gradients, in VASP (167 atoms): 3,268 s on 16 vCPUs (AMD EPYC)."]}